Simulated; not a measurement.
{"formula": "MgTi2O5", "space_group": "Cmcm", "property": "point defect", "of": {"defect": "Ni on Mg's site"}, "method": {"name": "r²SCAN supercell at one k-point, searched from several starting structures in PBEsol, relaxed in VASP, given its energies by single points in our DFT code, corrected for its size, and set against HSE06's band edges", "program": "VASP 6.6.1 for the supercells' structures, with our DFT code for their energies, our DFT code for the band edges and the permittivity, and pydefect 0.10.1 for the correction", "known_error": "Twenty-nine levels of Ti to Cu, nearly all in tetrahedral semiconductors, were 0.2 eV from measured ones on average, but both in gaps of over 3.5 eV were 0.8 too high; formation energies were 0.5 eV off for Schottky and Frenkel pairs, nearly all in halides, and a like calculation of neutral oxygen vacancies was 0.8 eV off. All those tests but the oxygen vacancies' had VASP's energies for the supercells, and not our DFT code's. The cells weren't relaxed again in our DFT code, which would usually change the energies only slightly. A capture's relaxation and emission peak are more sensitive to that."}, "notes": ["Charges from +4 to −2 were calculated, in a supercell of 80 atoms whose images lie 9.7 Å apart. There, at one mean-value k-point, away from Γ, VASP relaxed 35 defect structures with PBEsol, and then, with r²SCAN, the best at each charge that the defect held. A relaxation stops, often at its first step in the second functional, once it is predicted to gain under 4 meV more in the first or 8 meV in the second, and that gain is counted. One that runs out of steps may have up to 50 meV left. The size correction (after Kumagai and Oba) uses a static permittivity of 19 to 27 by axis.", "Where Ni has a partly filled d or f shell, its levels are less sure, since r²SCAN misplaces such a shell.", "The remaining notes are on the crystal's structure and ground state.", "In a wide-gap oxide of Ti, V, Nb, Ta, Mo or W, the gap in r²SCAN is typically 0 to 15% below the measured edge of absorption, by our tests."], "values": {"host_band_gap_eV": 4.48, "stable_charges": [3, 2, 1, 0], "transition_levels": [{"charges": "+3/+2", "above_valence_band_eV": 0.48, "below_conduction_band_eV": 4.0}, {"charges": "+2/+1", "above_valence_band_eV": 1.09, "below_conduction_band_eV": 3.4}, {"charges": "+1/0", "above_valence_band_eV": 1.84, "below_conduction_band_eV": 2.65}], "formation_energy_with_fermi_level_at_valence_band_top_eV": {"+3": -3.08, "+2": -2.6, "+1": -1.51, "0": 0.32, "-2": 9.33}, "formation_energy_with_fermi_level_in_mid_gap_eV": 0.32, "growth_for_these_energies": {"favours_the_defect": "most", "chemical_potentials_from_elements_at_0_K_eV": {"Ni": -1.31, "Mg": -5.14}, "in_equilibrium_with": ["solid TiO₂ from the Materials Project", "solid MgNiTi₂O₆ from the Materials Project"]}, "unpaired_electrons": {"+3": 1, "+2": 0, "+1": 3, "0": 2}, "capture_of_a_carrier": {"charge_before": 1, "captures": "electron", "zero_phonon_line_eV": 2.65, "relaxation_energy_eV": 0.75, "mean_phonon_energy_meV": 72, "huang_rhys_factor": 10.4, "classical_barrier_to_nonradiative_capture_eV": 1.21, "emission_peak_if_radiative_eV": 1.9, "emission_width_at_300_K_eV": 0.58}}, "structure": {"cell": {"a": 3.729, "b": 9.725, "c": 10.015}, "sites": [["Mg", "4c", 0, 0.196, 0.25], ["Ti", "8f", 0, 0.1328, 0.5672], ["O", "4c", 0, 0.7832, 0.25], ["O", "8f", 0, 0.0465, 0.113], ["O", "8f", 0, 0.3137, 0.0623]], "relaxed_in": "r²SCAN", "starting_structure": "a calculated one from the Materials Project"}, "ground_state": {"method": "r²SCAN", "program": "our DFT code", "energy_above_hull_meV_per_atom": 0, "magnetic_order": "none"}, "notes_on_the_results": {"notes": ["Aligned by the mean electrostatic potential, HSE06's valence-band top lies 0.66 eV below r²SCAN's, and its conduction-band bottom 0.58 eV above r²SCAN's, whose gap is 3.24 eV with the supercell's settings. Unless it is said below, a deep level stays put while those edges move, so its depth changes by that edge's shift.", "The formation energies and levels are from single points in our DFT code with r²SCAN, at the same k-point, on the structures that VASP relaxed: the perfect cell's and the defect's at charges of +3, +2, +1, 0 and −2. The elements' energies are our DFT code's too, as the chemical potentials are. The structures, the spins, the orbitals that decide which states count and the relaxation that follows a capture are VASP's. So are r²SCAN's own gap and band edges above, and the energy by which the perfect crystal traps a carrier, which therefore compares only roughly with the energies here. Any other structure's energy is VASP's, plus the two codes' difference at the nearest of those charges.", "No negative state was found to be stable in the gap (though the crossing (0/−2) lies only 0.02 eV inside the conduction band).", "At a charge of 0, with two unpaired electrons and 85% of the atoms' spin on one Ni, it has 6 O at 1.97 to 2.19 Å, where Mg had 6 O at 2.00 to 2.20 Å. At a charge of +1, with three unpaired electrons and 67% of the atoms' spin on one Ni, it has 6 O at 1.90 to 2.20 Å, where Mg had 6 O at 2.00 to 2.20 Å. At a charge of +2, it has 6 O at 1.89 to 1.94 Å, where Mg had 6 O at 2.00 to 2.20 Å. At a charge of +3, with one unpaired electron and 54% of the atoms' spin on one Ni and two O, it has 6 O at 1.85 to 1.94 Å, where Mg had 6 O at 2.00 to 2.20 Å.", "At a charge of −2 it or the atoms near it can rearrange, but the best such structure that was found misses being stable by 0.04 eV where it comes nearest: it has 3 O at 1.86 Å, where Mg had 6 O at 2.00 to 2.20 Å, and lies 0.9 Å off the site.", "At a charge of +1 the defect can capture an electron from the conduction-band bottom, which frees 2.65 eV. The atoms then move, by 1.4 amu^½ Å in mass-weighted distance, and give 0.75 eV to phonons, so the emission peaks at 1.90 eV. Of that relaxation, 0.30 eV is the correction for the cell's size, mostly for the ions' polarisation beyond it. The motion and its forces are only those within the cell. By the forces that set off that motion, the phonons' mean energy is 72 meV, and so the Huang–Rhys factor is 10. That makes the band 0.54 eV wide at half its height in the cold, and 0.58 eV at 300 K. The two states' parabolas cross 1.2 eV up, which is the classical barrier to capture without light. Any error in HSE06's gap passes into these energies. Stiff modes rule the phonons' mean energy, so the Huang–Rhys factor is a lower bound. This isn't the light of a transition within Ni's own d or f shells, which wasn't calculated. The electron is taken from its band's edge, though by this method it first traps itself in this crystal, by 0.24 eV, which would lower the zero-phonon line by as much. In our tests in GaN, this method's emission peaks were 0.15 to 0.9 eV too low.", "O₂ is taken as no richer than at 1000 K and 1 bar, and all else is at 0 K. With the Fermi level less than 1.51 eV above the valence-band top its energy is below zero, so it would form until it had pushed the Fermi level back.", "The level (+3/+2) lies inside r²SCAN's own valence band, and would leave the gap if it moved with that edge to HSE06's. By this method, the last hole at a charge of +3 is bound hardly more deeply, if at all, than one that traps itself in the perfect crystal, which gains 0.59 eV with its self-interaction avoided. So it may belong or pass to the host, and that charge may not be stable. An electron that might trap itself beside it wasn't sought. Only the nearest neighbours are listed, so longer bonds may be left out. In such a compound of Ti, HSE06's gap may be too wide as well as too narrow, and the levels' depths err with it. The edges' error also passes into the formation energies of charged states, and of those with a shallow or localised carrier."]}, "run_times": {"this_property": ["Our DFT code, r²SCAN single point, 7 runs: from 5 s (16 atoms, 48 k-points) to 2.6 min (80 atoms, 1 k-point, spin-polarised) on 4 vCPUs, summing to 7.2 min.", "Our DFT code, HSE06 single point with band energies (16 atoms, 30 k-points, bands at 3 k-points): 40 s on 16 vCPUs (AMD EPYC).", "Our DFT code, r²SCAN single point with band energies (16 atoms, 108 k-points, bands at 4 k-points): 7 s on 4 vCPUs (AMD EPYC).", "Our DFT code, r²SCAN DFPT Γ-point phonons, permittivity and Born charges with their ground state (16 atoms, 48 k-points, further k-points of its own for the field's response): 28 s on 16 vCPUs (AMD EPYC).", "pydefect, finite-size charge corrections, 41 runs: 2 to 3 s each on 4 vCPUs (AMD EPYC), summing to 94 s.", "Its runs, timed or not, include those on the perfect crystal, and any on an element, but not those behind its hull of competing phases."]}}